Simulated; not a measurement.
{"formula": "MnInF5", "space_group": "Immm", "property": "band gap and magnetic moments under pressure", "method": {"name": "r²SCAN+U (U = 1.7 eV on Mn), from cells of slightly less and more volume with the shape and atoms relaxed, at 0 K", "program": "dft", "known_error": "In our tests of r²SCAN on nine mostly stiff crystals without moments, the gap's dE/d ln V was on average 1.0 eV from the measured one and its dE/dP 7 meV per GPa, though a soft crystal's error per GPa can be many times that, and those tests say nothing of a magnet's slopes."}, "notes": ["The remaining notes are on the crystal's structure and ground state.", "In our tests on five chlorides and bromides, the gap in r²SCAN with a U was up to 1.5 eV too narrow. We have tested no fluoride, whose gap may be several eV too narrow.", "r²SCAN+U can choose the wrong magnetic order, or give one to a crystal that really has none."], "caution": "Some of these results are doubtful; see the notes after them.", "structure": {"cell": {"a": 4.033, "b": 6.655, "c": 8.089}, "sites": [["Mn", "2a", 0, 0, 0], ["In", "2c", 0.5, 0.5, 0], ["F", "2d", 0.5, 0, 0.5], ["F", "4h", 0, 0.3113, 0.5], ["F", "4i", 0, 0, 0.2436]], "relaxed_in": "r²SCAN+U (U = 1.7 eV on Mn)", "starting_structure": "a guess, made by putting other elements into a known structure and scaling its cell"}, "values": {"gap_slope_with_pressure_meV_per_GPa": null, "gap_slope_with_log_volume_eV": null, "least_direct_gap_slope_with_log_volume_eV": null, "log_moment_slope_with_log_volume": null, "hydrostatic_bulk_modulus_GPa": null}, "ground_state": {"method": "r²SCAN+U", "program": "dft", "energy_above_hull_meV_per_atom": 82, "band_gap_eV": 2.97, "magnetic_order": "antiferromagnetic"}, "notes_on_the_results": {"notes": ["Under pressure the cell has a strain that costs next to nothing, so no slope is given.", "Its elastic constants didn't settle whether the structure is mechanically stable, and these results are for it with its symmetry kept.", "The remaining notes are on the crystal's structure and ground state.", "Another structure of this formula, one built by analogy in space group Cmcm, lies 9 meV per atom below the crystal."]}, "run_times": {"this_property": ["r²SCAN+U relaxation in a fixed cell, 5 runs (14 atoms, 175 k-points, spin-polarised): from 18 s (3 steps) to 30 s (4 steps) on 16 vCPUs (Intel Xeon), summing to 2.0 min."]}}